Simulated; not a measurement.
{"formula": "SrMgB2O5", "space_group": "P2_1/c", "property": "point defect", "of": {"defect": "Mg on Sr's site"}, "method": {"name": "HSE06 supercell at one k-point, with the atoms held where r²SCAN left them after a search in PBEsol, and corrected for its size", "program": "VASP 6.6.1, with our DFT code for the band gap and the permittivities, and pydefect 0.10.1 for the correction", "known_error": "This sort of defect wasn't checked systematically, but donors' levels deeper than 0.1 eV were 0.3 eV from measured ones on average, and anion vacancies' 0.5 eV; it binds localised holes less deeply than our study in r²SCAN, by up to 2 eV in the widest gaps."}, "notes": ["Charges from +2 to −2 were calculated, in a supercell of 144 atoms whose images lie 12.4 Å apart. There, at one mean-value k-point, away from Γ, VASP relaxed 17 defect structures with PBEsol, and then, with r²SCAN, the best at each charge that the defect held. A relaxation stops, often at its first step in the second functional, once it is predicted to gain under 4 meV more in the first or 8 meV in the second, and that gain is counted. One that runs out of steps may have up to 50 meV left. The size correction (after Kumagai and Oba) uses a static permittivity of 6.9 to 9.0 by axis.", "An electron that might trap itself beside it wasn't sought. This Mg has its usual valence at a charge of 0, so at −2 the last electrons may be trapped on the host's atoms beside it. Only the nearest neighbours are listed, so longer bonds may be left out.", "The remaining notes are on the crystal's structure and ground state.", "The gap in r²SCAN is typically 20 to 30% too narrow, by our tests."], "caution": "Some of these results are doubtful; see the notes after them.", "structure": {"cell": {"a": 6.466, "b": 5.333, "c": 12.036, "beta": 102.59}, "sites": [["Sr", "4e", 0.1852, 0.1097, 0.1905], ["Mg", "4e", 0.347, 0.5857, 0.3945], ["B", "4e", 0.183, 0.0904, 0.4325], ["B", "4e", 0.3558, 0.6334, 0.1172], ["O", "4e", 0.1281, 0.1817, 0.8845], ["O", "4e", 0.1514, 0.6226, 0.8699], ["O", "4e", 0.2849, 0.082, 0.5493], ["O", "4e", 0.3774, 0.6036, 0.2303], ["O", "4e", 0.3978, 0.6493, 0.5666]], "relaxed_in": "r²SCAN", "starting_structure": "a calculated one from the Materials Project"}, "values": {"host_band_gap_eV": 6.62, "stable_charges": [1, 0, -2], "transition_levels": [{"charges": "+1/0", "above_valence_band_eV": 0.65, "below_conduction_band_eV": 5.97}, {"charges": "0/-2", "above_valence_band_eV": 5.77, "below_conduction_band_eV": 0.86}]}, "ground_state": {"method": "r²SCAN", "program": "our DFT code", "energy_above_hull_meV_per_atom": 0, "magnetic_order": "none"}, "notes_on_the_results": {"notes": ["VASP then ran HSE06 on four of the defect's structures and on the perfect cell, with the atoms held. Those are the states that were stable in r²SCAN or might become so, and the hybrid hasn't tested any other charge. The valence-band top is the perfect cell's highest level, moved by r²SCAN's step from its k-point to the true top, and the gap of 6.6 eV is HSE06's by our DFT code.", "As the Fermi level rises through the gap, the defect's charge goes from +1 to 0, then −2. (+1/0) lies 0.65 eV above the valence-band top and 5.97 eV below the conduction-band bottom. (0/−2) lies 5.77 eV above the valence-band top and 0.86 eV below the conduction-band bottom. It takes more than one electron at once (negative U), and there the charge −1 lies 0.43 eV higher.", "Counting from the valence-band top, the study from r²SCAN's energies, in the same gap, has (+1/0) at 1.63 eV; (0/−2) at 5.78 eV. That study's energy at a charge of +1 isn't plain r²SCAN's, whose self-interaction tends to spread a carrier. The trapped hole's energy is taken from its orbital, as calculated in the same structure without that carrier.", "At a charge of 0, it has 5 O at 2.06 to 2.45 Å and 2 B at 2.84 to 3.00 Å, where Sr had 9 O at 2.54 to 2.97 Å and 2 B at 2.92 to 2.98 Å (of which 4 O are now 3.00 to 3.35 Å away), and lies 0.5 Å off the site. At a charge of +1, with one unpaired electron and 90% of the atoms' spin on two O, it has 5 O at 2.01 to 2.15 Å and 1 B at 2.87 Å, where Sr had 9 O at 2.54 to 2.97 Å and 2 B at 2.92 to 2.98 Å (of which 1 B is now 4.18 Å away and 5 O are now 3.52 to 3.84 Å away), and lies 1.3 Å off the site. At a charge of −2, it has 5 O at 1.96 to 2.27 Å and 2 B at 2.48 to 3.02 Å, where Sr had 9 O at 2.54 to 2.97 Å and 2 B at 2.92 to 2.98 Å (of which 4 O are now 3.23 to 3.95 Å away), and lies 1.1 Å off the site, and 2 B atoms have moved 0.6 to 0.7 Å off their sites.", "With self-interaction taken out, the study in r²SCAN traps a hole 1.63 eV from the valence-band top, at a charge of +1. Methods can differ by half an eV or more on such a carrier, even on one structure.", "In the study in r²SCAN, the last electron at a charge of −2 is bound hardly more deeply, if at all, than one that traps itself in the perfect crystal, which gains 0.75 eV with its self-interaction avoided. So it may belong or pass to the host, and that charge may not be stable. HSE06 often makes so wide a gap too narrow, by a few tenths of an eV or, in the widest, by over 2 eV, so levels may lie further from one edge or both than is given, and one just inside the true gap may be missed."]}, "run_times": {"this_property": ["Our DFT code, r²SCAN single point (36 atoms, 24 k-points): 11 s on 4 vCPUs (AMD EPYC).", "Our DFT code, HSE06 single point with band energies (36 atoms, 12 k-points, bands at 2 k-points): 89 s on 16 vCPUs (AMD EPYC).", "Our DFT code, r²SCAN single point with band energies (36 atoms, 60 k-points, bands at 4 k-points): 10 s on 16 vCPUs (AMD EPYC).", "Our DFT code, r²SCAN DFPT Γ-point phonons, permittivity and Born charges with their ground state (36 atoms, 24 k-points, further k-points of its own for the field's response): 1.8 min on 16 vCPUs (AMD EPYC).", "pydefect, finite-size charge corrections, 32 runs: 2 to 6 s each on 4 vCPUs, summing to 90 s.", "Its runs, timed or not, include those on the perfect crystal, and the semilocal search for the defect's structures."]}}